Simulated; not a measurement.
{"material": "Mo(110) on TiO₂-ended SrTiO₃(001) (cubic perovskite structure)", "family": "metal films on oxides and halides", "design": {"metal": "Mo(110)", "substrate": "SrTiO3(001):TiO2"}, "interface": "Mo(110) on TiO₂-ended SrTiO₃(001) (cubic perovskite structure)", "metal_structure": "bcc", "model": "A clean film on a clean face, at 0 K. It is strained to a common cell with at least six of its atoms to a layer, and never to a smaller one or a multiple of that, even where the two lattices match, so it usually meets the face at many different sites. The work of adhesion is the work to part them, or twice the metal's surface energy if that is less. The contact angle follows from it by the Young–Dupré equation.", "method": "r²SCAN+rVV10 with PAW at 450 eV, in the DFT code. The learned potential PET-MAD searched for the face's reconstruction and the film's placing, and DFT relaxed the lowest that it found, with the ceramic's lower half held and the film's outer layers rigid. There is no dipole correction. Each material's crystal and surface energy, and an insulator's band edges, were calculated once beforehand, and aren't among this design's timed runs.", "check_against_measurements": {"summary": "The work of adhesion was compared with published wetting, mostly read at second hand (Harding 1970, Ogino 1973, Li 1992, Gladkikh 2015, and others). Nearly all is of liquid drops, whose works were divided by 0.78, the median ratio of the liquids' measured tensions to the calculated surface energies. On 46 pairs, changes were 0.73 J/m² off, against 0.84 for predicting none, but changes of substrate alone were no better than predicting none, and Fe, Co and Ni on silica came out about 1 J/m² too low. So the least change is supported only for a change of metal. A single contact angle, fitted to all pairs, does better, at 0.60. Pairs that reacted in the laboratory were left out, though some are allowed here, such as Ti on MgO. The angle was not scored, and the height and the barrier are unchecked. Three pairs that were found later, on Y₂O₃ and BaTiO₃, were missed by 0.4 to 0.6 J/m², and leave those figures nearly as they are. Only 16 of the listed crystals were compared, so the rest are unchecked, as are films of Sb, Bi and compounds.", "properties": {"work of adhesion": {"bar": "missed, with an error in a change of 0.73 J/m² where at most 0.45 was allowed, and 73% of signs right where 80% were needed", "least_change_taken_as_resolved": "0.8 J/m²"}}, "failed": {"a work of adhesion's change between two substrates": "an error in a change of 0.68 J/m², against a bar of 0.45 and 0.60 for predicting no change"}}, "warnings": ["A barrier below about 1 eV may be no barrier at all, since r²SCAN's Fermi level stops near its own conduction edge, which lies up to 0.8 eV below HSE06's.", "There is no Hubbard U, and no spin unless the metal is a magnet, so electrons that pass to the oxide's cations are poorly described."], "work_of_adhesion_J_per_m2": 2.17, "work_to_part_J_per_m2": 2.17, "work_to_part_before_sides_relax_J_per_m2": 3.32, "work_to_part_by_PET_MAD_J_per_m2": 1.66, "given_back_as_sides_relax_J_per_m2": {"film": 0.23, "ceramic": 0.92}, "contact_angle_degrees": 111, "metal_surface_energy_J_per_m2": 3.37, "ceramic_surface_energy_mean_of_both_faces_J_per_m2": 1.43, "first_layer_above_highest_ceramic_atom_angstrom": 1.87, "first_layer_to_nearest_ceramic_atom": {"Mo–Sr": {"least_angstrom": 4.04, "mean_angstrom": 4.49, "film_atoms": 9, "film_atoms_near_the_least": 1, "near_means_within_angstrom": 0.35}, "Mo–O": {"least_angstrom": 2.19, "mean_angstrom": 2.27, "film_atoms": 9, "film_atoms_near_the_least": 9, "near_means_within_angstrom": 0.35}, "Mo–Ti": {"least_angstrom": 2.52, "mean_angstrom": 2.8, "film_atoms": 9, "film_atoms_near_the_least": 6, "near_means_within_angstrom": 0.35}}, "in_the_top_angstrom_of_a_cell_of_the_bare_face": "2 O and 1 Ti", "area_angstrom2": 60.7, "film_principal_strains": [0.0122, -0.0457], "angle_as_laid_between_film_shortest_in_plane_bond_and_face_shortest_repeat_degrees": 0.0, "k_mesh": [3, 3, 1], "electron_barrier_with_HSE06_edges_eV": 0.18, "ceramic_HSE06_gap_on_its_mesh_eV": 3.36, "barrier_range_over_the_middle_atoms_eV": 0.42, "barrier_definition": "The bulk's HSE06 conduction edge, lined up on the electrostatic potential at the slab's middle atoms, less the slab's r²SCAN+rVV10 Fermi level. The range is the span of those atoms' line-ups. That span is between single sites of a thin, relaxed slab, and isn't the mean's error. In 173 test designs the innermost atoms alone moved the mean by at most about 0.25 eV.", "bulk_HSE06_and_r2SCAN_edges_seconds_on_16_CPUs": 19, "structure_relaxed_by_PET_MAD": {"cell_angstrom": [[7.794, 0.0, 0.0], [0.0, 7.794, 0.0], [0.0, 0.0, 29.755]], "elements": ["Sr", "Sr", "Sr", "Sr", "O", "O", "O", "O", "Ti", "Ti", "Ti", "Ti", "O", "O", "O", "O", "O", "O", "O", "O", "Sr", "Sr", "Sr", "Sr", "O", "O", "O", "O", "Ti", "Ti", "Ti", "Ti", "O", "O", "O", "O", "O", "O", "O", "O", "Sr", "Sr", "Sr", "Sr", "O", "O", "O", "O", "Ti", "Ti", "Ti", "Ti", "O", "O", "O", "O", "O", "O", "O", "O", "Mo", "Mo", "Mo", "Mo", "Mo", "Mo", "Mo", "Mo", "Mo", "Mo", "Mo", "Mo", "Mo", "Mo", "Mo", "Mo", "Mo", "Mo", "Mo", "Mo", "Mo", "Mo", "Mo", "Mo", "Mo", "Mo", "Mo", "Mo", "Mo", "Mo", "Mo", "Mo", "Mo", "Mo", "Mo", "Mo"], "positions_angstrom": [[0.001, 0.001, 5.688], [0.001, 3.898, 5.688], [3.898, 0.001, 5.688], [3.898, 3.898, 5.688], [1.948, 1.948, 5.5], [1.948, 5.846, 5.5], [5.845, 1.948, 5.5], [5.845, 5.846, 5.5], [1.95, 1.949, 7.4], [1.95, 5.846, 7.4], [5.847, 1.949, 7.4], [5.847, 5.846, 7.4], [0.0, 1.949, 7.446], [0.0, 5.846, 7.446], [3.897, 1.949, 7.446], [3.897, 5.846, 7.446], [1.95, 0.0, 7.447], [1.95, 3.897, 7.447], [5.847, 0.0, 7.447], [5.847, 3.897, 7.447], [0.0, 0.0, 9.417], [0.0, 3.897, 9.417], [3.897, 0.0, 9.417], [3.897, 3.897, 9.417], [1.948, 1.948, 9.417], [1.948, 5.846, 9.417], [5.846, 1.948, 9.417], [5.846, 5.846, 9.417], [1.933, 1.934, 11.331], [1.936, 5.864, 11.325], [5.851, 1.932, 11.325], [5.853, 5.864, 11.33], [0.001, 2.002, 11.346], [0.004, 5.792, 11.348], [3.897, 1.893, 11.435], [3.904, 5.901, 11.435], [1.905, 0.002, 11.357], [2.007, 3.897, 11.419], [5.897, -0.002, 11.357], [5.795, 3.897, 11.422], [0.002, 7.795, 13.328], [0.001, 3.898, 13.191], [3.897, 7.799, 13.293], [3.898, 3.897, 13.164], [1.849, 1.871, 13.383], [1.874, 5.931, 13.36], [5.924, 1.858, 13.36], [5.945, 5.927, 13.387], [1.932, 2.078, 15.325], [2.072, 5.775, 15.272], [5.732, 2.019, 15.271], [5.865, 5.724, 15.323], [7.84, 1.484, 15.733], [7.744, 6.315, 15.736], [3.86, 2.406, 15.28], [3.938, 5.376, 15.278], [2.434, -0.076, 15.638], [1.458, 3.944, 15.321], [5.356, 0.074, 15.638], [6.331, 3.854, 15.32], [3.882, 2.594, 17.484], [1.141, 1.749, 17.734], [6.487, 0.858, 17.46], [3.912, 5.202, 17.484], [1.342, 4.224, 17.529], [6.454, 3.573, 17.531], [3.902, -0.004, 17.305], [1.312, 6.937, 17.462], [6.662, 6.045, 17.736], [5.189, 1.72, 19.689], [2.612, 0.861, 19.756], [-0.001, 0.0, 19.814], [5.186, 4.328, 19.752], [2.612, 3.466, 19.751], [-0.04, 2.606, 19.803], [5.184, 6.931, 19.756], [2.606, 6.074, 19.691], [0.043, 5.185, 19.804], [3.898, 2.593, 22.032], [1.3, 1.727, 22.032], [6.496, 0.861, 22.032], [3.898, 5.191, 22.032], [1.3, 4.325, 22.032], [6.496, 3.459, 22.032], [3.898, -0.005, 22.032], [1.3, 6.923, 22.032], [6.496, 6.057, 22.032], [5.197, 1.727, 24.255], [2.599, 0.861, 24.255], [0.001, -0.005, 24.255], [5.197, 4.325, 24.255], [2.599, 3.459, 24.255], [0.001, 2.593, 24.255], [5.197, 6.923, 24.255], [2.599, 6.057, 24.255], [0.001, 5.191, 24.255]]}, "structure_relaxed_by_DFT": {"cell_angstrom": [[7.794, 0.0, 0.0], [0.0, 7.794, 0.0], [0.0, 0.0, 29.755]], "elements": ["Sr", "Sr", "Sr", "Sr", "O", "O", "O", "O", "Ti", "Ti", "Ti", "Ti", "O", "O", "O", "O", "O", "O", "O", "O", "Sr", "Sr", "Sr", "Sr", "O", "O", "O", "O", "Ti", "Ti", "Ti", "Ti", "O", "O", "O", "O", "O", "O", "O", "O", "Sr", "Sr", "Sr", "Sr", "O", "O", "O", "O", "Ti", "Ti", "Ti", "Ti", "O", "O", "O", "O", "O", "O", "O", "O", "Mo", "Mo", "Mo", "Mo", "Mo", "Mo", "Mo", "Mo", "Mo", "Mo", "Mo", "Mo", "Mo", "Mo", "Mo", "Mo", "Mo", "Mo", "Mo", "Mo", "Mo", "Mo", "Mo", "Mo", "Mo", "Mo", "Mo", "Mo", "Mo", "Mo", "Mo", "Mo", "Mo", "Mo", "Mo", "Mo"], "positions_angstrom": [[0.001, 0.001, 5.688], [0.001, 3.898, 5.688], [3.898, 0.001, 5.688], [3.898, 3.898, 5.688], [1.948, 1.948, 5.5], [1.948, 5.846, 5.5], [5.845, 1.948, 5.5], [5.845, 5.846, 5.5], [1.95, 1.949, 7.4], [1.95, 5.846, 7.4], [5.847, 1.949, 7.4], [5.847, 5.846, 7.4], [0.0, 1.949, 7.446], [0.0, 5.846, 7.446], [3.897, 1.949, 7.446], [3.897, 5.846, 7.446], [1.95, 0.0, 7.447], [1.95, 3.897, 7.447], [5.847, 0.0, 7.447], [5.847, 3.897, 7.447], [0.0, 0.0, 9.417], [0.0, 3.897, 9.417], [3.897, 0.0, 9.417], [3.897, 3.897, 9.417], [1.948, 1.948, 9.417], [1.948, 5.846, 9.417], [5.846, 1.948, 9.417], [5.846, 5.846, 9.417], [1.939, 1.934, 11.335], [1.939, 5.861, 11.32], [5.855, 1.933, 11.32], [5.854, 5.86, 11.335], [-0.002, 2.012, 11.342], [0.004, 5.782, 11.342], [3.897, 1.886, 11.417], [3.9, 5.909, 11.417], [1.892, 0.003, 11.347], [2.011, 3.898, 11.412], [5.905, -0.003, 11.347], [5.786, 3.896, 11.412], [0.001, 7.794, 13.328], [0.001, 3.898, 13.194], [3.898, 7.794, 13.284], [3.898, 3.898, 13.179], [1.866, 1.878, 13.359], [1.889, 5.936, 13.334], [5.909, 1.859, 13.334], [5.931, 5.916, 13.359], [1.953, 2.043, 15.295], [2.021, 5.798, 15.231], [5.777, 1.997, 15.23], [5.844, 5.752, 15.295], [7.81, 1.492, 15.612], [7.783, 6.302, 15.611], [3.873, 2.388, 15.26], [3.925, 5.408, 15.26], [2.418, -0.057, 15.582], [1.498, 3.944, 15.276], [5.382, 0.058, 15.582], [6.301, 3.85, 15.276], [3.888, 2.594, 17.439], [1.13, 1.772, 17.66], [6.485, 0.847, 17.45], [3.912, 5.2, 17.439], [1.338, 4.24, 17.468], [6.461, 3.554, 17.467], [3.902, 0.0, 17.318], [1.316, 6.948, 17.451], [6.671, 6.023, 17.66], [5.194, 1.729, 19.677], [2.614, 0.855, 19.705], [0.003, 0.0, 19.765], [5.19, 4.335, 19.725], [2.612, 3.46, 19.724], [-0.038, 2.593, 19.759], [5.188, 6.94, 19.704], [2.607, 6.066, 19.677], [0.045, 5.201, 19.759], [3.901, 2.598, 21.988], [1.303, 1.732, 21.988], [6.499, 0.866, 21.988], [3.901, 5.196, 21.988], [1.303, 4.33, 21.988], [6.499, 3.464, 21.988], [3.901, 0.0, 21.988], [1.303, 6.928, 21.988], [6.499, 6.062, 21.988], [5.2, 1.732, 24.211], [2.602, 0.866, 24.211], [0.004, 0.0, 24.211], [5.2, 4.33, 24.211], [2.602, 3.464, 24.211], [0.004, 2.598, 24.211], [5.2, 6.928, 24.211], [2.602, 6.062, 24.211], [0.004, 5.196, 24.211]]}, "notes_on_the_results": {"warnings": ["The ceramic's top, from which the height is taken, is at its highest O, and 0.37 Å above the bare face's. Of the atoms in its outer 1 Å, 4 of 8 O have risen by 0.34 to 0.37 Å and 2 of 4 Ti have risen by 0.14 Å. The rest have kept their heights within 0.1 Å."]}, "run_times": ["search of a film's placings with PET-MAD (96 atoms): 114 s on 16 vCPUs (AMD EPYC).", "r²SCAN+rVV10 relaxation of a slab, 5 runs (36 to 96 atoms): 17 to 155 s each on 16 vCPUs (AMD EPYC).", "r²SCAN+rVV10 levels of a slab (96 atoms): 39 s on 16 vCPUs (AMD EPYC)."]}